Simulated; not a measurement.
{"formula": "Hf2FeAl3", "space_group": "R-3m", "property": "Bader charges", "method": {"name": "r²SCAN, with Bader's analysis of the density", "program": "our DFT code", "known_error": "In our tests on over 100 crystals, our DFT code's and VASP's mean charges of an element differed by 0.01 e in the median, and by about 0.3 e at most, in perchlorates, where our DFT code's match a calculation with all the electrons."}, "notes": ["A Bader charge is not an oxidation state: in a salt it's usually smaller, and in an alloy it also counts how the atoms share the space.", "Our own script averages the atoms' charges, and gives any maximum of the density on a bond between two like atoms of a non-metal or metalloid to those atoms.", "Electrons between the atoms, as in an electride, count as an atom's unless the density has a maximum there.", "The values leave out spin–orbit coupling.", "The remaining notes are on the crystal's structure and ground state.", "r²SCAN puts the magnetic metals Cr, Fe and Co too low in energy beside many of their compounds, so one that has been made can seem unstable, most of all where that element is among its competing phases.", "r²SCAN can give a metal moments that are too large, or that the real one lacks, and can choose the wrong order."], "values": {"mean_charges_e": {"Hf": 1.07, "Fe": -1.72, "Al": -0.14}, "mean_basin_volumes_Å3": {"Hf": 16.5, "Fe": 20.3, "Al": 15.2}}, "structure": {"cell": {"a": 5.215, "c": 12.574}, "sites": [["Hf", "6c", 0, 0, 0.373], ["Fe", "3a", 0, 0, 0], ["Al", "9d", 0.5, 0, 0.5]], "relaxed_in": "r²SCAN", "starting_structure": "a calculated one, made by putting other elements into a structure from the Materials Project or the Crystallography Open Database and relaxing it with the learned potential PET-OMat"}, "ground_state": {"method": "r²SCAN", "program": "our DFT code", "energy_above_hull_meV_per_atom": 7, "magnetic_order": "ferromagnetic"}, "notes_on_the_results": {"notes": ["The remaining notes are on the crystal's structure and ground state.", "The crystal lies 7 meV per atom above another structure of this formula, one from Alexandria in space group P6_3/mmc."]}, "run_times": {"this_property": ["Our DFT code, r²SCAN single point with Bader charges (6 atoms, 1,024 k-points, spin-polarised): 63 s on 4 vCPUs (AMD EPYC)."]}}